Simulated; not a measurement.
{"formula": "CaMnSi2O6", "space_group": "C2/c", "property": "relaxed structure and formation energy", "method": {"name": "r²SCAN+U (U = 1.7 eV on Mn)", "program": "dft", "known_error": "On oxides and halides with a U in our tests, it missed measured formation enthalpies by 0.03 eV per atom and volumes by 1% on average. Its competing phases and elements may have used any of our builds. Put on one zero, their energies agreed within 0.13 meV per atom in nine of ten, but about one magnetic run in fifty ended in another state."}, "notes": ["A learned potential took the relaxation's first steps, and DFT finished it. No distortion of lower symmetry was looked for, except any that an order of spins or orbitals brings, so the crystal may be unstable against one.", "The hull is built from a list of measured and predicted phases of these elements, in the same method. Most of those were relaxed by a learned potential and then loosely by DFT, which in a few left the potential's cell as it was.", "The energies of the metals with a U, and of O₂, F₂ and Cl₂, each have a shift that is fitted to measured formation enthalpies.", "A label such as O1 counts that element's sites, in the structure's order.", "The formation energy is relative to fcc Ca, Mn's fitted energy, diamond Si and O₂'s fitted energy.", "In our tests on oxides of divalent Mn or Ni, the gap in r²SCAN with a U was mostly too narrow, by up to 1.8 eV.", "r²SCAN+U can choose the wrong magnetic order, or give one to a crystal that really has none."], "structure": {"cell": {"a": 9.956, "b": 9.116, "c": 5.279, "beta": 104.95}, "sites": [["Ca", "4e", 0, 0.198, 0.25], ["Mn", "4e", 0, 0.5938, 0.25], ["Si", "8f", 0.2123, 0.0923, 0.7621], ["O", "8f", 0.121, 0.4061, 0.1551], ["O", "8f", 0.1363, 0.2437, 0.67], ["O", "8f", 0.1518, 0.0195, 0.0022]], "relaxed_in": "r²SCAN+U (U = 1.7 eV on Mn)", "before_relaxation": {"source": "a measured one from the Crystallography Open Database", "space_group": "C2/c", "cell": {"a": 9.978, "b": 9.156, "c": 5.293, "beta": 105.48}, "sites": [["Ca", "4e", 0, 0.1981, 0.25], ["Mn", "4e", 0, 0.5947, 0.25], ["Si", "8f", 0.2129, 0.0917, 0.7637], ["O", "8f", 0.1203, 0.407, 0.1541], ["O", "8f", 0.1368, 0.2431, 0.6705], ["O", "8f", 0.1518, 0.0206, 0.0043]]}}, "values": {"formation_energy_eV_per_atom": -3.042, "energy_above_hull_meV_per_atom": 0, "band_gap_eV": 3.69, "gap_is_direct": false, "least_direct_gap_eV": 3.9, "density_g_per_cm3": 3.55, "volume_Å3_per_atom": 11.57, "magnetic_order": "antiferromagnetic", "kind_of_order_is_decided_in_this_method": true, "net_moment_μB_per_formula_unit": 0.0, "dimensions_of_bonding": 3, "is_polar": false, "nearest_neighbours_Å": {"Si–O": 1.59, "Mn–O": 2.12, "Ca–O": 2.32}, "neighbours": {"Ca": "8 O at 2.32 to 2.77 Å", "Mn": "6 O (2 at 2.12, 2 at 2.17 and 2 at 2.22 Å) [MnO₆ octahedron, angles 79 to 95°]", "Si": "4 O at 1.59 to 1.69 Å [SiO₄ tetrahedron, angles 103 to 117°]", "O1": "1 Si at 1.60 Å, 2 Mn at 2.17 and 2.22 Å and 1 Ca at 2.37 Å", "O2": "1 Si at 1.59 Å, 1 Mn at 2.12 Å and 1 Ca at 2.32 Å", "O3": "2 Si at 1.67 and 1.69 Å (137° apart) and 2 Ca at 2.64 and 2.77 Å"}, "shortest_distances_of_other_pairs_Å": {"Ca–Si": 3.12, "Si–Si": 3.13, "Mn–Mn": 3.15, "Ca–Mn": 3.25, "Mn–Si": 3.32}, "lowest_mixture_of_other_formulas": [{"formula": "CaMn4Si5O15", "space_group": "P-1", "share_of_atoms": 0.625, "formation_energy_eV_per_atom": -2.848, "structure_is_from": "the Materials Project"}, {"formula": "CaSiO3", "space_group": "P-1", "share_of_atoms": 0.375, "formation_energy_eV_per_atom": -3.365, "structure_is_from": "the Materials Project"}], "energy_above_that_mixture_meV_per_atom": 0}, "measured": ["Measured at an unlisted temperature: a = 9.978 Å, b = 9.156 Å, c = 5.293 Å and β = 105.48° (Freed and Peacor, American Mineralogist 52, 709, 1967; COD 9000152). The relaxed volume is 0.7% smaller. In the measured cell, the relaxed fractional coordinates put every atom within 0.02 Å of its measured place.", "The measured bulk modulus is 97.3 GPa, by high-pressure x-ray diffraction, on a single crystal (Nestola et al., American Mineralogist, 2010).", "Measured: density 3.45 g/cm³ (johannsenite).", "Measured: density 3.56 g/cm³ (johannsenite).", "Measured: formation enthalpy -2947.2 kJ/mol (clinopyroxene, 298 K).", "Measured: volume 11.65 Å³/atom (diffraction).", "Measured: volume 11.48 Å³/atom (diffraction)."], "notes_on_the_results": {"notes": ["Through its 8 O, Ca shares edges with 2 Ca, 3 Mn and 4 Si, and corners with 4 Si. Through its 6 O, Mn shares edges with 3 Ca and 2 Mn, and corners with 6 Si. Through its 4 O, Si shares edges with 2 Ca, and corners with 2 Ca, 3 Mn and 2 Si (Si–O–Si 137°).", "Another structure of this formula, in space group P-1, is level with the crystal, and its volume is about 7% larger.", "The relaxed crystal is itself among the listed phases, one from the Materials Project, and the Materials Project or the COD lists a sample in its space group.", "Occupations of the d shells' natural orbitals, out of 1 for each spin, with U = 1.7 eV on Mn: Mn, majority 1.00 × 3, 0.99 × 2 and minority 0.09 × 2, 0.03 × 2, 0.02.", "The band gap is indirect, from the zone-boundary point k = (1, 0, 0) to Γ. The least direct gap lies at Γ. Here k is in the reciprocal axes of the conventional cell."]}, "run_times": {"relaxation_and_ground_state": ["r²SCAN+U single point, 6 runs (20 atoms, spin-polarised): from 12 s (40 k-points) to 2.5 min (180 k-points) on 4 vCPUs, summing to 3.8 min.", "r²SCAN+U single point, 9 runs (spin-polarised): from 10 s (40 atoms, 24 k-points, light settings) to 20 s (20 atoms, 180 k-points) on 16 vCPUs (AMD EPYC), summing to 1.8 min.", "r²SCAN+U relaxation (20 atoms, 40 k-points, spin-polarised, 6 steps): 20 s on 4 vCPUs (AMD EPYC 9R45).", "r²SCAN+U relaxation (20 atoms, 180 k-points, spin-polarised, 5 steps): 30 s on 16 vCPUs (AMD EPYC).", "r²SCAN+U single point with band energies (20 atoms, 180 k-points, bands at 96 k-points, spin-polarised): 5 s on one H100 GPU.", "r²SCAN+U single point with band energies (20 atoms, 180 k-points, bands at 15 k-points, spin-polarised): 57 s on 4 vCPUs (Intel Xeon 6975P-C).", "Together these used 56 vCPU-minutes and 5 s of an H100."]}}